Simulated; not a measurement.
{"formula": "MnTe", "space_group": "P6_3/mmc", "property": "altermagnetism and spin splitting", "method": {"name": "r²SCAN", "program": "dft", "known_error": "Its classing of a given order agreed with a second analysis for all 137 antiferromagnets in our tests, and r²SCAN overstated the largest splitting by 40% in the one metal that we set against photoemission (Yang et al., arXiv:2405.12575)."}, "notes": ["In the calculated order, spins are opposed in all of the Mn–Mn pairs at 3.31 Å and in none at 4.13 Å. The real crystal's pattern can be another.", "The remaining notes are on the crystal's structure and ground state.", "A real form can lie above another if it is made at high pressure or temperature. DFT can also misrank two forms, as r²SCAN puts rutile above anatase, and hcp Co above bcc.", "With spin–orbit coupling a gap in r²SCAN is usually too narrow, so it needn't be nearer the real one than the gap without.", "r²SCAN can choose the wrong magnetic order, or give one to a crystal that really has none."], "caution": "The crystal's structure or ground state is in some doubt; see the notes after the results.", "values": {"is_altermagnet": true, "largest_spin_moment_within_a_sphere_μB": 4.38, "wave_type": "g", "mean_splitting_in_the_top_1_eV_of_filled_states_eV": 0.266, "mean_splitting_in_the_bottom_1_eV_of_empty_states_eV": 0.042, "largest_splitting_in_those_filled_states_eV": 1.087, "is_clearly_below_other_sorts_of_order": true, "best_other_order_less_best_altermagnet_meV_per_magnetic_atom": 17}, "measured": ["Measured: ordered moment 5 μB (NiAs type, for Mn)."], "structure": {"cell": {"a": 4.133, "c": 6.616}, "sites": [["Mn", "2a", 0, 0, 0], ["Te", "2c", "1/3", "2/3", 0.25]], "relaxed_in": "r²SCAN", "starting_structure": "a calculated one from the Materials Project"}, "ground_state": {"method": "r²SCAN", "program": "dft", "energy_above_hull_meV_per_atom": 48, "magnetic_order": "antiferromagnetic"}, "notes_on_the_results": {"notes": ["It is an altermagnet, of g-wave type. No translation or inversion takes one spin's atoms to the other's, but a sixfold screw rotation does. So the two spins' bands are split, with a sign that changes across four surfaces through Γ. Of the orders that were searched, the best that isn't an altermagnet lies 17 meV per Mn higher. That compares the best order of each sort on the structure and k-points of the search's rougher runs, and so leaves out what each gains by relaxing. An order that alternates from cell to cell is no altermagnet. For each of the 3 distinct ways to double the cell, the one that is most like this order was also run, with no atom moved from this order's own relaxed structure. The lowest of those, which alternates across the (010) planes, lies 43 meV per Mn higher. The energy that is given for the best other order counts the lowest of the doubled cells too.", "The splittings leave out spin–orbit coupling, and are between each band and the same band of the other spin at its k-point. A mean splitting is over a mesh of 1,009 k-points that is skewed to keep off the planes where symmetry allows no splitting. The largest splitting found in the top 1 eV of the filled states is 1.09 eV, between −1.80 and −0.72 eV from the valence top, at a point near k = (0.28, 0.01, 0.32). Bands are paired in order of energy, which understates a splitting where they cross. Here k is in the reciprocal axes of the conventional cell.", "The remaining notes are on the crystal's structure and ground state.", "The crystal's relaxation began in space group Pnma with 8 atoms in the primitive cell, and ended within 0.03 Å of the higher symmetry of space group P6_3/mmc.", "The crystal lies 48 meV per atom above another structure of this formula, one from our own calculations in space group P4/nmm.", "Without a U, the gap in r²SCAN of a compound with moments on an open d shell can be several times too narrow."]}, "run_times": {"this_property": ["r²SCAN single point with band energies (4 atoms, 384 k-points, bands at 504 k-points, spin-polarised): 10 s on 16 vCPUs (Intel Xeon).", "r²SCAN single point, 4 runs (spin-polarised): from 13 s (4 atoms, 192 k-points) to 18 s (8 atoms, 96 k-points) on 4 vCPUs (Intel Xeon), summing to 65 s.", "Together these used 7.0 vCPU-minutes."]}}